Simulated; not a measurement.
{"molecule": "Zn(CF3)", "what": "The cross section and rate for the ionisation of (trifluoromethyl)zinc by electrons, with its polarisability, in the gas", "formula": "CF3Zn", "ligands": {"CF3": "trifluoromethyl"}, "about": "Each species is calculated as one molecule in vacuum, in its lowest form found. Molecules are chosen to fill series, and some have never been made.", "series": ["The ions of M(CF3), in the gas", "The ions of ZnX, in the gas"], "method": {"structure": "The lowest form found of the neutral, a doublet, from starts that the learned potential OrbMol-v2 proposed. It was relaxed in ωB97X-D3(BJ), in PySCF.", "cross_section": "The binary-encounter-Bethe (BEB) model of Kim and Rudd (Phys. Rev. A 50, 3954), a formula with no fitted constant, on the binding and kinetic energies of Hartree–Fock orbitals from PySCF 2.15.1. Those are in def2-TZVP. The level with the largest share (98%) of the orbital that ωB97X-D3(BJ)'s ion lacks is moved to ωB97M-V's vertical ionisation energy, as is any that lies above that, and the others keep Hartree–Fock's energies, which are often too deep. The rates depend strongly on those levels, so they're rougher than the peak. It's the total over all the ions that a collision gives, but leaves out excitation followed by autoionisation. Orbitals of like energies are listed together. Atoms beyond Ne have that basis uncontracted, and SBKJC core potentials, after Huo and Kim (Chem. Phys. Lett. 319, 576). Ionisation from those cores is left out.", "on_G₀W₀'s_levels": "The same sum, on ωB97X-D3(BJ)'s orbitals in that basis, with their binding energies from PySCF's G₀W₀ (density-fitted, by analytic continuation), and with no level moved. Each estimates a band of the photoelectron spectrum, without spin–orbit coupling, though beyond about 20 eV a real band often breaks up into satellites. Levels that DFT puts deeper than 40 eV only keep DFT's energies, and are marked so. A level's make-up is Löwdin's, in the free atoms' orbitals. Each spin has levels of its own, which only roughly stand for the ion's multiplets.", "dipole_and_polarisability": "ωB97M-V without its VV10 term, in PySCF, with all electrons in x2c-TZVPPall and diffuse functions. The polarisability is the electronic part alone, from the dipole in small static fields."}, "checks_against_measurements": ["On 13 measured peak cross sections of main-group molecules (etchants, CO2 and halides of Si, Ga, Ge and Sn), BEB on Hartree–Fock's levels is off by a mean of 1.54 Å² (20.6%), and it misses the limits that were set beforehand (20% in values, 50% in their differences, and 85% of those with the right sign). Its mean signed error is -9.8%, and its largest is 3.71 Å². Its differences between related molecules are 38% off, and 10 of the 11 that are clearly not zero have the right sign. On those 13, BEB on G₀W₀'s levels is off by 22.7%, and misses the limits too. On 7 more (alcohols, oxides of nitrogen and C2H2), which are too few to judge, the two are off by 12.5% and 20.6%, or 16.1% and 19.5% with a rough value for SiMe4.", "The rates, and the cross sections away from the peak, aren't checked.", "On 240 measured photoelectron bands up to 20 eV, of 50 small closed-shell molecules with no metal (matched in order), G₀W₀ is off by a mean of 0.24 eV (1.6%) and at most 1.0 eV, which passes the limit of 3% that was set beforehand. On 58 measured first bands of closed shells, many with heavy atoms, G₀W₀ is off by a mean of 0.15 eV (1.3%) and at most 0.5 eV, which passes the limit of 3% that was set beforehand. Radicals' aren't checked.", "On 16 measured polarisabilities (of hydrides, halides, three metallocenes and OsO4), ωB97M-V is off by a mean of 0.31 Å³ (3.6%), which passes the limit of 6% that was set beforehand, as do its trends. It had no case like this one, so this counts as unchecked."], "vertical_ionisation_energy_eV": {"ωB97M-V": 8.49, "PBE0-D3(BJ)": 8.5, "r²SCAN-D4": 8.55, "B2GP-PLYP-D3(BJ)": 8.54, "CCSD(T)": 8.52}, "Hartree–Fock_orbitals_[binding_eV,kinetic_eV,electrons]": [[8.7, 23.2, 1, "moved to the ionisation energy"], [11.6, 52.8, 1], [13.0, 60.0, 1], [16.9, 94.1, 2], [17.3, 90.9, 4], [18.5, 85.3, 4], [20.6, 92.6, 1], [21.0, 103.2, 1], [21.3, 83.8, 4], [22.6, 294.6, 9], [22.7, 251.8, 1], [25.4, 84.0, 2], [43.6, 105.6, 4], [46.0, 92.1, 2], [107.2, 151.1, 6], [159.4, 79.2, 2], [311.7, 436.5, 2], [715.9, 1013.4, 6]], "BEB_cross_section_Å²": {"10 eV": 0.181, "12 eV": 0.427, "15 eV": 0.859, "20 eV": 1.64, "30 eV": 3.58, "50 eV": 5.79, "70 eV": 6.72, "100 eV": 7.14, "200 eV": 6.63, "500 eV": 4.56, "1000 eV": 2.99}, "its_peak": {"eV": 112, "Å²": 7.17}, "BEB_rate_coefficient_for_Maxwellian_electrons_m³_per_s": {"kT = 2 eV": {"value": 2.1e-16, "with_the_methods'_highest_and_lowest_ionisation_energies": [2.1e-16, 2.1e-16]}, "kT = 3 eV": {"value": 1.3e-15, "with_the_methods'_highest_and_lowest_ionisation_energies": [1.3e-15, 1.3e-15]}, "kT = 5 eV": {"value": 7.2e-15, "with_the_methods'_highest_and_lowest_ionisation_energies": [7.1e-15, 7.2e-15]}, "kT = 10 eV": {"value": 3.8e-14, "with_the_methods'_highest_and_lowest_ionisation_energies": [3.7e-14, 3.8e-14]}}, "on_G₀W₀'s_levels": {"G₀W₀_levels_[binding_eV,kinetic_eV,electrons,make-up]": [[8.5, 34.0, 1, "55% Zn 4s"], [11.1, 56.2, 1, "34% F 2p, 32% Zn 4s"], [12.0, 60.9, 1, "37% F 2p, 35% Zn 4s"], [14.7, 96.2, 2, "100% F 2p"], [15.3, 92.9, 4, "99% F 2p"], [16.3, 86.8, 4, "99% F 2p"], [17.5, 250.4, 2, "76% Zn 3d, 20% F 2p"], [17.9, 300.8, 8, "98% Zn 3d"], [18.8, 107.6, 1, "47% F 2p, 25% C 2p"], [19.2, 101.9, 1, "45% F 2p, 28% C 2p"], [19.5, 81.4, 4, "75% F 2p"], [22.8, 84.2, 2, "57% F 2p, 20% C 2s"], [37.4, 106.1, 4, "84% F 2s"], [39.9, 90.5, 2, "70% F 2s"], [91.1, 150.5, 6, "100% Zn 3p", "DFT's"], [138.4, 78.8, 2, "100% Zn 3s", "DFT's"], [285.5, 436.0, 2, "100% C 1s", "DFT's"], [674.3, 1012.8, 6, "100% F 1s", "DFT's"]], "BEB_cross_section_Å²": {"10 eV": 0.142, "12 eV": 0.361, "15 eV": 0.795, "20 eV": 1.97, "30 eV": 4.4, "50 eV": 6.94, "70 eV": 7.98, "100 eV": 8.45, "200 eV": 7.81, "500 eV": 5.36, "1000 eV": 3.5}, "its_peak": {"eV": 111, "Å²": 8.47}, "BEB_rate_coefficient_for_Maxwellian_electrons_m³_per_s": {"kT = 2 eV": 1.9e-16, "kT = 3 eV": 1.3e-15, "kT = 5 eV": 8.1e-15, "kT = 10 eV": 4.5e-14}, "agreement": "Its first level, at 8.51 eV, is within 1% of ωB97M-V's vertical ionisation energy. Its peak is 18% above that on Hartree–Fock's levels, and its rate at kT = 3 eV is within 1% of theirs."}, "in_ωB97M-V": {"dipole_moment_D": 2.72, "mean_polarisability_Å³": 7.87}, "atoms_in_ωB97X-D3(BJ)_Å": "Zn 0.000 0.000 0.000; F -0.828 0.373 -2.748; C -0.324 1.120 -1.734; F -1.201 2.137 -1.537; F 0.816 1.684 -2.206", "run_times": ["ωB97X-D3(BJ) relaxations of a neutral species, with its vibrations, and its single points in four functionals and with spin–orbit coupling, and its ions at that structure, its Hartree–Fock orbitals and its dipole in small fields, in PySCF (5 atoms): 375 s on 4 vCPUs (AMD EPYC).", "ωB97X-D3(BJ) single points of a neutral and its cation, with the neutral's Hartree–Fock orbitals and G0W0 levels, in PySCF (5 atoms): 71 s on 4 vCPUs (AMD EPYC)."]}